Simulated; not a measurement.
{"formula": "ScFe2Ge2", "space_group": "Pbcm", "property": "altermagnetism and spin splitting", "method": {"name": "r²SCAN", "program": "dft", "known_error": "Its classing of a given order agreed with a second analysis for all 137 antiferromagnets in our tests, so it is as sure as the calculated order and structure."}, "notes": ["The remaining notes are on the crystal's structure and ground state.", "r²SCAN puts the magnetic metals Cr, Fe and Co too low in energy beside many of their compounds, so one that has been made can seem unstable, most of all where that element is among its competing phases.", "r²SCAN can choose the wrong magnetic order, or give one to a crystal that really has none."], "caution": "The crystal's structure or ground state is in some doubt; see the notes after the results.", "values": {"is_altermagnet": false, "largest_spin_moment_within_a_sphere_μB": 2.53, "best_other_order_less_best_altermagnet_meV_per_magnetic_atom": -156}, "structure": {"cell": {"a": 7.666, "b": 7.253, "c": 5.211}, "sites": [["Sc", "4d", 0.2451, 0.0939, 0.25], ["Fe", "4c", 0.6158, 0.25, 0], ["Fe", "4d", 0.1135, 0.4867, 0.25], ["Ge", "4c", 0.9505, 0.25, 0], ["Ge", "4d", 0.4134, 0.442, 0.25]], "relaxed_in": "r²SCAN", "starting_structure": "a guess, made by putting other elements into another crystal's structure, and relaxing or resizing it with learned potentials"}, "ground_state": {"method": "r²SCAN", "program": "dft", "energy_above_hull_meV_per_atom": 42, "magnetic_order": "antiferromagnetic"}, "notes_on_the_results": {"notes": ["In the calculated order, spins are parallel out to 3.11 Å, and opposed in all of the Fe2–Fe2 pairs at 3.14 Å and in all at 4.02 Å. An element's sites are numbered as they come in the structure. The real crystal's pattern can be another.", "It isn't an altermagnet, since an inversion takes one spin's atoms to the other's, which makes the two spins' bands the same at every k-point. Of the orders that were searched, the best altermagnet lies 156 meV per Fe higher. That compares the best order of each sort on the structure and k-points of the search's rougher runs, and so leaves out what each gains by relaxing.", "The remaining notes are on the crystal's structure and ground state.", "Another structure of this formula, one built by analogy with a form of YFe₂Ge₂, in space group I4/mmm, lies 22 meV per atom below the crystal.", "Calculated moments can open a gap as narrow as this crystal's in one that is really a metal, as r²SCAN's do in TaSe₂, though a real gap may also be wider."]}}